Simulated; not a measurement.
{"formula": "TiTaInC", "space_group": "P-3m1", "property": "electric field gradients and quadrupole couplings", "method": {"name": "r²SCAN", "program": "dft", "known_error": "In our tests on 74 crystals, 83 quadrupole couplings of various elements lay typically 10% from the measured ones, and within 25% four times in five, though small ones can be far off."}, "notes": ["The gradients are for atoms at rest. Vzz is the tensor's principal value of largest size. A coupling is the size of eQVzz/h, for the isotope's tabulated quadrupole moment Q (Stone, IAEA, INDC(NDS)-0833, 2021). A site's number counts its element's sites in the structure's order.", "Spin–orbit coupling is left out, which can move the gradients at and beside Ta and In. In our tests it moved some heavy elements' by next to nothing, and Bi's in Bi₂Se₃ by over half."], "caution": "Some of these results are doubtful; see the notes after them.", "structure": {"cell": {"a": 3.139, "c": 14.304}, "sites": [["Ti", "2d", "1/3", "2/3", 0.0776], ["Ta", "2d", "1/3", "2/3", 0.4155], ["In", "2d", "1/3", "2/3", 0.7551], ["C", "1a", 0, 0, 0], ["C", "1b", 0, 0, 0.5]], "relaxed_in": "r²SCAN", "starting_structure": "a guess, made by putting other elements into a structure that a learned potential had relaxed, and scaling its cell"}, "values": {"sites": {"Ti": {"Vzz_1e21_V_per_m2": 3.12, "asymmetry": 0.0, "isotope": "49Ti", "quadrupole_coupling_size_MHz": 18.6, "highest_NQR_line_MHz": 3.99}, "Ta": {"Vzz_1e21_V_per_m2": 9.39, "asymmetry": 0.0, "isotope": "181Ta", "quadrupole_coupling_size_MHz": 720, "highest_NQR_line_MHz": 154}, "In": {"Vzz_1e21_V_per_m2": -21.6, "asymmetry": 0.0, "Vzz_axis": "along c", "isotope": "115In", "quadrupole_coupling_size_MHz": 402, "highest_NQR_line_MHz": 67.1}, "C1": {"Vzz_1e21_V_per_m2": 0.2, "asymmetry": 0.0}, "C2": {"Vzz_1e21_V_per_m2": 0.23, "asymmetry": 0.0}}}, "ground_state": {"method": "r²SCAN", "program": "dft", "energy_above_hull_meV_per_atom": 24, "magnetic_order": "none"}, "notes_on_the_results": {"notes": ["By Löwdin's projections, In's p orbital along the axis of Vzz holds 1.04 electrons, and the two across it 0.66 each on average. These counts move charge from anions to cations, so they compare only between sites with like neighbours, and to about 0.03 electron. In our tests such counts followed large changes of a gradient, but not always those of about 10%.", "At Ti, Ta, C1 and C2, a coarser mesh of k-points may change the gradient by up to a quarter, or by 0.04 × 10²¹ V/m² where it is small."]}, "run_times": {"this_property": ["r²SCAN single point with electric field gradients, 2 runs (8 atoms): 8 s (3,528 k-points) and 13 s (2,000 k-points) on 16 vCPUs.", "r²SCAN single point (8 atoms, 972 k-points): 23 s on 4 vCPUs (Intel Xeon).", "Together these used 7.1 vCPU-minutes."]}}